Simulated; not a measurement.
{"formula": "AuIrS2", "space_group": "P2/c", "property": "refractive index and optical absorption", "method": {"name": "r²SCAN by independent particles, moved to HSE06's gap, without excitons, local fields, phonons or spin–orbit coupling", "program": "dft", "known_error": "In our tests on 54 crystals with direct gaps over 1.2 eV, it missed the refractive index measured below the gap by 3% on average, while Abbe numbers were about a quarter too high, and absorption near the edge was often only half the measured."}, "notes": ["If p, d or f levels of Au and Ir form a band edge, spin–orbit coupling mixes them, which can shrink the spread between polarisations.", "The onsets share the error of HSE06's gap. In our tests on nine compounds of Pd, Pt or Ir without moments, none an oxide, fluoride or chloride, HSE06 missed the measured gap by 0.3 eV on average, either way.", "Coordinates of k are in the reciprocal axes of the conventional cell."], "caution": "Some of these results are doubtful; see the notes after them.", "values": {"refractive_index_at_long_wavelengths": 3.41, "electronic_permittivity": 11.6, "refractive_index_at_589_nm": 4.16, "refractive_index_at_589_nm_by_polarisation": {"along b": 3.84, "at 27° from c": 4.19, "at 35° from a": 4.46}, "birefringence_at_long_wavelengths": 0.25, "birefringence_at_589_nm": 0.621, "abbe_number": null, "onset_of_direct_absorption_at_1_per_μm_eV": 1.33, "onset_above_band_gap_eV": 0.04, "onset_of_direct_absorption_at_10_per_μm_eV": 2.16, "direct_absorption_at_589_nm_per_μm": 8.1, "efficiency_of_an_ideal_solar_cell_0.5_μm_thick_by_direct_absorption_percent": 30.1}, "structure": {"cell": {"a": 6.782, "b": 3.582, "c": 6.216, "beta": 98.38}, "sites": [["Au", "2a", 0, 0, 0], ["Ir", "2f", 0.5, 0.2491, 0.25], ["S", "4g", 0.3253, 0.2342, 0.5539]], "relaxed_in": "r²SCAN", "starting_structure": "a calculated one from the Alexandria database"}, "ground_state": {"method": "r²SCAN", "program": "dft", "energy_above_hull_meV_per_atom": 73, "magnetic_order": "none"}, "notes_on_the_results": {"notes": ["Every transition is moved up by 0.60 eV, which makes the least direct gap 1.28 eV, as in HSE06. That is also its band gap.", "The transition across r²SCAN's least direct gap, at the zone-boundary point k = (0, 0.5, 0), is allowed: its Kane energy 2|p|²/m is 1.39 eV, as a mean over polarisations.", "Some polarisation reaches 1 per μm at 1.29 eV, and at 2.03 eV all of them do, a spread of 0.74 eV. The first polarisation lies at 34° from c and the last along b, 90° apart.", "Up to 8 eV, the mean ε₂, smoothed by 0.1 eV, has a peak of 13 at 3.3 eV.", "Light of 589 nm lies above the direct gap, so the index there is the real part of a complex one, which we haven't tested and which can change fast with the wavelength. The mean index rises by 0.4149 from 656 to 486 nm, for an Abbe number of 7.6, which doesn't count, since the crystal absorbs at or near those wavelengths.", "Sunlight (AM1.5G) offers 36.2 mA/cm² above the band gap of 1.28 eV, of which a film 500 nm thick on a mirror, with no reflection at its front, absorbs 33.1. With only the radiative loss of a perfect absorber with that gap, a film's efficiency would be 30.1%.", "The remaining notes are on the crystal's structure and ground state.", "The crystal lies 73 meV per atom above another structure of this formula, one from OQMD in space group R-3m.", "At its size, the gap in r²SCAN is typically 20 to 40% too narrow, by our tests, and can be under half the real one."]}, "run_times": {"this_property": ["HSE06 single point with band energies (8 atoms, 120 k-points, bands at 4 k-points): 35 s on 16 vCPUs (Intel Xeon).", "r²SCAN single point with independent-particle optics (8 atoms, 210 k-points, 105-point k-mesh for the optics, 88 bands, k·p interpolation between the k-points): 79 s on 4 vCPUs (Intel Xeon).", "r²SCAN single point with independent-particle optics (8 atoms, 210 k-points, 1 k-point for the optics, 22 empty bands): 36 s on 4 vCPUs (Intel Xeon).", "Together these used 17 vCPU-minutes."]}}